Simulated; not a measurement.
{"formula": "Ag3RhBr2F6", "space_group": "C2/m", "property": "orbital make-up of the electronic states", "method": {"name": "r²SCAN, with Löwdin's projections of the states", "program": "our DFT code", "known_error": "In our tests on 61 crystals, our DFT code and VASP agreed within 0.05 eV on a centre and 1 point on a share nine times in ten, but another choice of orbitals often changes a share by 10 to 60% of itself, and typically moves a centre by 0.1 eV, or by 0.3 for an early metal's d and 0.7 for a metal's p."}, "notes": ["Our DFT code projects the states on free atoms' orbitals, made orthogonal by Löwdin's method, and our own script averages over energy, so counts and shares are approximate.", "A shell's centre is the mean energy of the middle 80% of its filled states, over all its element's atoms, and its marks are the means around their 10% and 90% points. Its count includes its share of the bonds, so a formally empty shell has one too.", "What a shell has below the lowest energy that is counted, as in the 2s bands of N, O and F, is left out, so its count can be short.", "Energies are from the Fermi level, and states are counted down to −12 eV. A shell may have gaps between its marks, so its centre is a mean and needn't be a level. Weight in a distant band can pull a mark far out, and the centre too.", "Densities of states are of both spins, and are converged to about 5%, except beside narrow peaks and in dips. Those at the Fermi level are averaged over about 0.1 eV, so beside a steep edge they take in its tail.", "The rest of the states lies in shells that aren't named, such as most elements' outer s, or in no orbital, as between the atoms. Most metals' empty p shells aren't projected on, so their neighbours' counts and shares take in part of that weight.", "These states are calculated without spin–orbit coupling, which would split Br 4p.", "The remaining notes are on the crystal's structure and ground state.", "Without a U, r²SCAN can turn an insulating oxide or halide with moments into a metal.", "r²SCAN can give a metal moments that are too large, or that the real one lacks, and can choose the wrong order."], "caution": "The crystal's structure or ground state is in some doubt; see the notes after the results.", "values": {"filled_shells": {"Ag 4d": {"electrons_per_atom": 9.8, "centre_eV": -2.34, "lower_mark_eV": -4.1, "upper_mark_eV": -1.1}, "Rh 4d": {"electrons_per_atom": 6.7, "centre_eV": -3.24, "lower_mark_eV": -6.6, "upper_mark_eV": -0.3}, "Br 4p": {"electrons_per_atom": 5.3, "centre_eV": -2.55, "lower_mark_eV": -4.8, "upper_mark_eV": -0.5}, "F 2p": {"electrons_per_atom": 5.6, "centre_eV": -4.15, "lower_mark_eV": -6.1, "upper_mark_eV": -1.9}}, "states_at_the_fermi_level_per_eV_per_atom": 0.37, "mean_states_per_eV_per_atom_in_ranges_from_the_fermi_level": {"−1.5 to 0 eV": 0.78, "−0.3 to 0 eV": 0.73, "0 to 0.3 eV": 0.45, "0 to 1.5 eV": 0.11}, "shares_at_the_fermi_level_percent": {"Ag 4d": 27, "Rh 4d": 26, "Br 4p": 24, "F 2p": 20, "the rest": 4}, "states_at_the_fermi_level_per_eV_per_atom_of_its_element": {"Ag 4d": 0.39, "Rh 4d": 1.14, "Br 4p": 0.52, "F 2p": 0.15}}, "structure": {"cell": {"a": 12.86, "b": 6.44, "c": 4.987, "beta": 91.95}, "sites": [["Ag", "2a", 0, 0, 0], ["Ag", "4f", 0.25, 0.25, 0.5], ["Rh", "2d", 0, 0.5, 0.5], ["Br", "4i", 0.1923, 0, 0.8658], ["F", "4i", 0.3769, 0, 0.2788], ["F", "8j", 0.0671, 0.2832, 0.2992]], "relaxed_in": "r²SCAN", "starting_structure": "a calculated one from the Alexandria database"}, "ground_state": {"method": "r²SCAN", "program": "our DFT code", "energy_above_hull_meV_per_atom": 0, "magnetic_order": "ferromagnetic"}, "notes_on_the_results": {"notes": ["Within 1.5 eV of the Fermi level the density of states, per eV and atom and averaged over about 0.1 eV, is highest (1.21) at the lower end of that range. Within 1.5 eV of the Fermi level it is lowest (0.000) at the upper end of that range.", "The remaining notes are on the crystal's structure and ground state.", "The ground state leaves out spin–orbit coupling, which is strong on Rh, and can change or remove the moments, and with them the order and any gap."]}, "run_times": {"this_property": ["Our DFT code, r²SCAN single point with density of states (12 atoms, 252 k-points, 1,872-point k-mesh for the density of states, spin-polarised): 2.2 min on 16 vCPUs (Intel Xeon)."]}}